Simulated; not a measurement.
{"material": "amorphous SiO₂/largely crystalline HfO₂ with an oxide layer of 75% Pm and 25% Lu", "family": "dipole layers between amorphous silica and largely crystalline hafnia", "design": {"dopant": "Pm", "codopant": "Lu", "share": 25}, "added_cations_1e14_per_cm2": {"Lu": 1.81, "Pm": 5.44}, "method": "Learned potentials made this structure. NEP89 quenched the two films, and PET-MAD relaxed them, and then, with every mass set to 25 u, melted the middle of the stack at 5000 K, held it at 3200 K for 4.5 ps, cooled it to 1400 K in 9 ps and then to 100 K, and relaxed it. r²SCAN in our DFT code at 500 eV (PAW, Γ point, dipole correction) then relaxed it for up to 12 steps, towards 0.12 eV/Å. Atoms tagged 0 stayed where the potentials put them, and those tagged 2 moved as one body. The undoped stacks' and crystalline oxides' values were calculated beforehand in our DFT code, with the same PAW files. A threshold shift is the vacuum step of a blank, which is the same stack with a layer of HfO₂, less this stack's. The learned potential is poor for open 4f shells, so it melted La in place of Pm, and only the DFT relaxation tells the two apart. There Pm is trivalent, with its 4f electrons held in the core, so their levels are left out of the gap.", "check_against_measurements": "This method missed its check: for six elements, differences between mean shifts were 0.32 V off, where 0.25 was allowed and predicting no change gives 0.44. That supports a large change's direction, and not its size. The other quantities are unchecked. No measured shift was compared for Lu. No measured shift was compared for Pm.", "limits": "There is no silicon channel, gate metal or fixed charge, and the layer was put at the interface by hand. The potentials have no explicit long-range electrostatics. PET-MAD's energies favour large dipoles more than r²SCAN's do, so it probably exaggerates differences between layers. The slab's free faces can set its gap. The melt's height is fixed by an assumed volume for each oxide, which the added thickness mostly repeats.", "note": "This is one small glass. Its step scatters from glass to glass by 0.6 to 1.2 V, depending on the layer, so only the mean of many is a prediction. A state's shares are as our DFT code divides it among the atoms, and another division would give other shares.", "caution": "Some of these results are doubtful; see the notes after them.", "zero_of_the_shifts": "The blank only adds HfO₂ to HfO₂, which should shift nothing, yet its vacuum step lies 0.26 ± 0.05 V from that of the stack with no layer, for an unknown cause. So the zero of these shifts is unsure by about that much, and those from the blank were mostly more negative than the measured ones.", "threshold_shift_of_all_cells_V": {"mean": -0.465, "standard_error": 0.071, "cells": 128, "mean_from_the_stack_with_no_layer": -0.201}, "r2SCAN": {"vacuum_step_hafnia_less_silica_eV": -1.429, "slab_gap_eV": 4.085, "highest_filled_state_shares": {"O": 0.88, "Si": 0.01, "Hf": 0.01, "Lu": 0.1, "Pm": 0.02}, "lowest_empty_state_shares": {"O": 0.39, "Si": 0.0, "Hf": 0.61, "Lu": 0.0, "Pm": 0.0}, "threshold_shift_V": 0.139, "largest_force_left_eV_per_angstrom": 0.11, "dopants": {"Lu": {"effective_coordination_number": 5.25, "oxygen_bond_angstrom": 2.19, "share_of_its_oxygens_on_Si": 0.18, "share_of_its_oxygens_on_Hf": 0.64}, "Pm": {"effective_coordination_number": 5.49, "oxygen_bond_angstrom": 2.365, "share_of_its_oxygens_on_Si": 0.36, "share_of_its_oxygens_on_Hf": 0.6}}, "Si_O_Si_bridges": 43, "oxygens_on_one_Si": 10, "O_O_bonds": 0}, "structure_from_the_learned_potentials": {"cell_angstrom": [10.5, 10.5, 29.0], "elements": "O Si O Si O O O Si Si Si Si O O O O O O O Si O O O O O O O O Si Si O O O Si Si Si Si O O O O O Si O Si Si O O Si O O O Si Si Si O O Si O O O O O O O O O O Si Si O O Si O O O Hf Hf O O O O Hf Hf O O Hf O O O Hf Hf O Hf O O O O O O Hf Hf Hf O Hf Hf O O O O O O O O O Hf Hf Hf O O O O Hf Hf O O O Hf O O Hf O Hf Hf O Hf O O O O Hf O O O O Lu Lu O O O O Pm O O O O Pm Pm O Pm Pm O O Pm O", "tags": "00011100100010000111001100100010110000110000111000011111110011111011111012211122112222122111112111222211121111111112222122222211112121212212222211111111111111111111", "positions_angstrom": [[5.39, 8.342, 5.69], [2.246, 3.444, 5.774], [2.34, 6.485, 7.758], [3.539, 8.84, 10.821], [9.079, 5.185, 10.555], [8.627, 0.836, 12.805], [1.194, 2.421, 5.056], [0.856, 8.887, 6.272], [7.723, 4.518, 9.947], [4.861, 2.137, 6.388], [2.404, 6.354, 6.129], [0.125, 1.775, 7.381], [9.272, 9.828, 10.598], [1.341, 10.381, 5.835], [5.27, 7.155, 8.005], [6.27, 3.005, 6.4], [5.158, 4.375, 8.249], [3.189, 3.866, 9.794], [1.887, 1.075, 11.021], [1.912, 6.701, 14.071], [3.773, 2.955, 5.481], [7.704, 4.504, 8.284], [6.736, 9.903, 14.233], [3.517, 4.63, 12.445], [3.962, 6.274, 5.76], [1.108, 8.76, 7.87], [2.503, 8.066, 9.896], [6.443, 4.4, 7.253], [5.823, 9.786, 6.304], [7.312, 9.922, 5.715], [7.113, 0.537, 9.899], [1.628, 7.661, 5.534], [7.264, 3.47, 14.806], [6.618, 1.806, 10.773], [0.986, 2.712, 8.361], [5.941, 8.342, 8.861], [6.418, 5.698, 6.261], [5.719, 9.681, 7.932], [3.039, 10.389, 10.959], [9.806, 9.154, 13.27], [4.353, 1.982, 7.939], [0.433, 1.247, 5.878], [5.031, 0.62, 5.83], [8.786, 10.09, 6.267], [9.695, 10.275, 12.131], [5.044, 8.578, 10.23], [4.416, 7.39, 14.527], [1.553, 7.498, 8.771], [9.752, 8.802, 6.004], [9.444, 0.815, 5.416], [1.853, 4.984, 5.439], [2.62, 3.945, 11.314], [0.103, 5.125, 10.073], [3.042, 7.82, 13.751], [0.637, 0.508, 11.873], [2.415, 2.389, 11.86], [7.158, 0.807, 13.537], [5.228, 2.443, 10.264], [0.121, 3.906, 9.008], [8.699, 10.322, 7.883], [7.495, 8.43, 9.289], [6.497, 5.373, 10.481], [6.047, 4.208, 14.035], [0.408, 6.597, 9.46], [1.513, 1.672, 9.543], [2.088, 3.343, 7.373], [1.183, 4.727, 11.225], [8.191, 9.934, 9.39], [4.457, 3.169, 9.054], [7.708, 2.99, 10.568], [6.242, 1.326, 12.288], [5.295, 6.881, 6.404], [3.986, 1.092, 19.345], [7.947, 0.751, 23.94], [7.619, 9.501, 22.126], [4.981, 5.804, 19.847], [5.27, 2.517, 19.848], [8.866, 7.73, 20.078], [10.388, 0.756, 23.889], [5.09, 9.508, 21.93], [2.302, 7.864, 16.545], [10.105, 2.789, 15.82], [1.256, 4.251, 22.415], [2.696, 4.25, 23.942], [5.137, 7.756, 23.888], [9.093, 6.002, 23.515], [9.019, 4.207, 19.963], [7.947, 4.251, 23.944], [2.37, 2.501, 22.127], [10.319, 2.568, 19.699], [7.436, 7.712, 18.381], [8.67, 6.068, 18.181], [7.674, 4.267, 18.402], [6.321, 0.736, 20.336], [2.697, 0.75, 23.941], [9.497, 0.851, 16.021], [3.395, 6.431, 18.889], [9.106, 0.899, 19.605], [7.619, 2.503, 22.128], [3.841, 6.001, 23.516], [3.842, 9.5, 23.515], [6.506, 4.253, 22.416], [2.915, 0.254, 16.668], [10.042, 6.026, 19.783], [9.934, 9.531, 19.774], [2.369, 9.501, 22.127], [0.836, 6.146, 18.058], [0.918, 7.731, 20.254], [10.013, 7.774, 15.63], [1.339, 2.428, 18.21], [3.244, 9.248, 19.244], [6.401, 4.294, 20.299], [3.511, 4.578, 16.4], [2.773, 9.343, 14.21], [2.237, 0.604, 18.527], [1.256, 0.752, 22.416], [9.093, 2.502, 23.517], [10.388, 4.257, 23.886], [10.342, 2.508, 21.931], [3.945, 4.019, 19.566], [7.948, 7.751, 23.941], [1.257, 7.752, 22.413], [9.092, 9.501, 23.516], [2.697, 7.75, 23.939], [10.341, 9.511, 21.93], [10.34, 6.01, 21.93], [5.089, 9.717, 19.784], [0.806, 9.588, 18.218], [6.44, 2.614, 18.278], [2.037, 7.842, 18.543], [2.369, 6.0, 22.127], [0.937, 6.528, 15.862], [6.506, 7.752, 22.415], [1.056, 0.767, 20.289], [6.506, 0.751, 22.415], [7.126, 6.702, 13.77], [7.62, 6.001, 22.129], [10.388, 7.756, 23.886], [7.235, 4.137, 16.306], [3.842, 2.5, 23.517], [5.092, 2.507, 21.933], [5.137, 4.256, 23.888], [5.138, 0.753, 23.887], [5.09, 6.01, 21.932], [8.158, 8.215, 14.596], [2.319, 4.443, 18.264], [8.842, 3.459, 14.437], [6.147, 5.833, 18.228], [1.033, 4.335, 20.19], [6.008, 7.781, 20.088], [2.706, 3.621, 14.56], [3.562, 7.934, 12.184], [6.902, 1.843, 14.806], [6.9, 7.77, 16.388], [8.662, 9.259, 18.143], [0.829, 10.039, 15.384], [4.642, 9.461, 15.827], [5.903, 9.568, 17.992], [7.804, 0.797, 17.592], [5.6, 5.828, 15.878], [1.194, 1.962, 14.942], [9.249, 2.976, 17.767], [5.603, 6.036, 12.359], [0.788, 4.506, 15.781]]}, "structure_after_r2SCAN": {"cell_angstrom": [10.5, 10.5, 29.0], "elements": "O Si O Si O O O Si Si Si Si O O O O O O O Si O O O O O O O O Si Si O O O Si Si Si Si O O O O O Si O Si Si O O Si O O O Si Si Si O O Si O O O O O O O O O O Si Si O O Si O O O Hf Hf O O O O Hf Hf O O Hf O O O Hf Hf O Hf O O O O O O Hf Hf Hf O Hf Hf O O O O O O O O O Hf Hf Hf O O O O Hf Hf O O O Hf O O Hf O Hf Hf O Hf O O O O Hf O O O O Lu Lu O O O O Pm O O O O Pm Pm O Pm Pm O O Pm O", "tags": "00011100100010000111001100100010110000110000111000011111110011111011111012211122112222122111112111222211121111111112222122222211112121212212222211111111111111111111", "positions_angstrom": [[5.39, 8.342, 5.69], [2.246, 3.444, 5.774], [2.34, 6.485, 7.758], [3.571, 8.877, 10.777], [9.087, 5.209, 10.551], [8.717, 1.015, 12.654], [1.194, 2.421, 5.056], [0.856, 8.887, 6.272], [7.72, 4.575, 9.942], [4.861, 2.137, 6.388], [2.404, 6.354, 6.129], [0.125, 1.775, 7.381], [9.319, 9.912, 10.539], [1.341, 10.381, 5.835], [5.27, 7.155, 8.005], [6.27, 3.005, 6.4], [5.158, 4.375, 8.249], [3.195, 3.942, 9.758], [1.995, 1.142, 10.984], [1.962, 7.024, 13.873], [3.773, 2.955, 5.481], [7.704, 4.504, 8.284], [6.866, 10.197, 14.2], [3.582, 4.735, 12.383], [3.962, 6.274, 5.76], [1.108, 8.76, 7.87], [2.511, 8.082, 9.894], [6.443, 4.4, 7.253], [5.823, 9.786, 6.304], [7.312, 9.922, 5.715], [7.098, 0.563, 9.91], [1.628, 7.661, 5.534], [7.538, 3.798, 14.537], [6.614, 1.868, 10.737], [0.986, 2.712, 8.361], [5.941, 8.342, 8.861], [6.418, 5.698, 6.261], [5.719, 9.681, 7.932], [3.112, 10.432, 10.904], [9.9, 9.316, 13.175], [4.353, 1.982, 7.939], [0.433, 1.247, 5.878], [5.031, 0.62, 5.83], [8.786, 10.09, 6.267], [9.776, 10.418, 12.036], [5.069, 8.597, 10.207], [4.502, 7.606, 14.53], [1.553, 7.498, 8.771], [9.752, 8.802, 6.004], [9.444, 0.815, 5.416], [1.853, 4.984, 5.439], [2.658, 4.012, 11.284], [0.109, 5.127, 10.075], [3.173, 8.073, 13.699], [0.714, 0.628, 11.798], [2.546, 2.448, 11.817], [7.309, 1.074, 13.469], [5.202, 2.463, 10.249], [0.121, 3.906, 9.008], [8.699, 10.322, 7.883], [7.496, 8.457, 9.298], [6.507, 5.465, 10.461], [6.233, 4.452, 13.819], [0.415, 6.598, 9.459], [1.6, 1.705, 9.506], [2.088, 3.343, 7.373], [1.198, 4.739, 11.224], [8.182, 9.968, 9.386], [4.438, 3.182, 9.038], [7.698, 3.043, 10.524], [6.278, 1.5, 12.289], [5.295, 6.881, 6.404], [4.304, 1.473, 19.141], [8.36, 1.147, 23.58], [8.032, 9.897, 21.767], [5.345, 6.18, 19.479], [5.636, 2.901, 19.499], [9.274, 8.059, 19.763], [10.801, 1.152, 23.529], [5.503, 9.904, 21.57], [2.293, 8.248, 16.198], [10.363, 3.013, 15.462], [1.67, 4.647, 22.056], [3.109, 4.646, 23.582], [5.55, 8.152, 23.529], [9.506, 6.397, 23.156], [9.411, 4.546, 19.625], [8.36, 4.647, 23.584], [2.783, 2.897, 21.768], [10.708, 2.913, 19.357], [7.848, 7.99, 18.059], [9.067, 6.392, 17.85], [8.053, 4.59, 18.065], [6.723, 1.141, 19.974], [3.11, 1.146, 23.582], [9.742, 1.108, 15.736], [3.833, 6.826, 18.386], [9.477, 1.276, 19.278], [8.032, 2.899, 21.768], [4.254, 6.397, 23.157], [4.255, 9.896, 23.155], [6.92, 4.649, 22.057], [3.255, 0.58, 16.364], [10.433, 6.355, 19.469], [10.287, 9.904, 19.438], [2.782, 9.897, 21.767], [1.205, 6.44, 17.77], [1.325, 8.109, 19.903], [10.021, 7.924, 15.507], [1.73, 2.784, 17.9], [3.647, 9.588, 18.823], [6.788, 4.668, 19.952], [3.95, 4.751, 16.144], [2.981, 9.641, 13.99], [2.625, 0.964, 18.205], [1.669, 1.147, 22.056], [9.506, 2.898, 23.157], [10.801, 4.653, 23.526], [10.755, 2.904, 21.572], [4.314, 4.423, 19.265], [8.361, 8.147, 23.581], [1.67, 8.148, 22.054], [9.505, 9.897, 23.156], [3.11, 8.146, 23.58], [10.754, 9.906, 21.57], [10.753, 6.406, 21.57], [5.476, 10.143, 19.384], [1.14, 9.977, 17.879], [6.79, 2.978, 17.918], [2.388, 8.193, 18.186], [2.782, 6.396, 21.767], [1.016, 6.764, 15.629], [6.919, 8.147, 22.056], [1.425, 1.13, 19.951], [6.919, 1.147, 22.055], [7.12, 6.969, 13.629], [8.033, 6.396, 21.77], [10.801, 8.152, 23.526], [7.623, 4.57, 15.975], [4.255, 2.896, 23.158], [5.505, 2.903, 21.573], [5.55, 4.651, 23.528], [5.551, 1.149, 23.528], [5.503, 6.406, 21.572], [8.27, 8.444, 14.403], [2.703, 4.778, 17.924], [9.094, 3.728, 14.073], [6.537, 6.126, 17.902], [1.429, 4.707, 19.87], [6.396, 8.19, 19.655], [3.005, 3.724, 14.447], [3.713, 7.988, 12.136], [7.18, 2.167, 14.698], [6.984, 8.127, 16.203], [8.932, 9.632, 17.885], [1.136, 10.293, 15.265], [4.972, 9.713, 15.59], [6.168, 10.27, 17.555], [8.14, 1.165, 17.339], [5.867, 6.094, 15.657], [1.467, 2.121, 14.723], [9.594, 3.28, 17.42], [5.598, 6.172, 12.272], [1.129, 4.705, 15.516]]}, "notes_on_the_results": {"known_limit": "Where our DFT code holds a lanthanide's 4f shell in the core, it uses pslibrary's PAW files with an added f projector. That projector was set by agreement with VASP, so a repeat in VASP isn't wholly independent. "}, "run_times": ["melt and quench of 2 cells with the learned potential PET-MAD, 64 runs (164 atoms): 3,929 to 6,379 s each on 4 vCPUs (AMD EPYC).", "r²SCAN relaxation in our DFT code, 128 runs (164 atoms): 197 to 1,053 s each on 16 vCPUs (AMD EPYC, Intel Xeon).", "HSE06 single point in our DFT code, 4 runs (164 atoms): 778 to 956 s each on 16 vCPUs (AMD EPYC, Intel Xeon)."]}